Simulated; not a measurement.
{"title": "Electromigration barriers: the Co vacancy on CoSi2(311)", "crystal": {"formula": "CoSi2", "structure": "fluorite", "space group": "Fm-3m (225)", "r²SCAN conventional cell's edges in Å, and its angles": [5.316, 5.316, 5.316, 90.0, 90.0, 90.0]}, "face": "An ideal cut, bare and relaxed, with no search for a reconstruction or segregation. It has Si outermost. Of this plane's 3 ideal cuts it's the lowest in r²SCAN, at the exact composition. Those cuts are all between whole layers. A face with only part of its top layer wasn't among them, and can be lower.", "method": "Plane-wave PAW DFT, in a periodic slab of 85 atoms, 8.6 Å thick, with its lowest layers held, about 15 Å of vacuum and a dipole correction, at the perfect crystal's lattice at 0 K, with no spin–orbit coupling or zero-point energy. The learned potential PET-MAD proposed the starting structures, and gives none of the values. Structures and vibrations are r²SCAN's, with collinear spin in a defect's cell, started on its Co, with 0.25 eV of Gaussian smearing and k-points about 0.25 Å⁻¹ apart. Energies are single points on an interpolated mesh that is twice as fine, extrapolated from 0.15 eV of smearing to none, each with a search for lower electronic and magnetic states at 0.28 Å⁻¹. PBEsol and RPBE take those structures, scaled to their own volumes of the crystal. The smooth cutoff's middle is 510 eV in r²SCAN and 390 eV in the others. The vibrations of form 6, the saddle of hop 9 and the saddle of hop 12 were run separately, in 55 minutes on an H100, and aren't among its listed runs.", "lab_check": "This method missed its lab check. The main method differed from 11 measured barriers of a metal's own adatom, on faces of Al, Cu, Ir, Rh and W, by 22% on average (9 too high), and gave no value for 1 more. Our limit for passing is 20%. Vacancies, formation energies and compounds' faces are unchecked.", "our_tests": "In r²SCAN, on pure metals, larger slabs moved 47 defects' easiest barriers on average by 5% of their mean size (0.29 eV at most, and 8 by over 10%), their formation energies by 10% (0.22 eV, and 22), and 39 activation energies by 4% (0.28 eV, and 7). Denser k-points moved barriers and activation energies by under 1% on average, and δD's prefactor by up to twofold. Compounds' faces weren't tested so. A search can miss a lower form or route. ", "about": "As this defect travels it carries 1 Co atom the other way. A migration barrier is the highest saddle of the lowest route found on which the defect advances without end, over the lowest form that has the same atoms, which needn't lie on that route. How much it carries depends on its number too, so the activation energy adds its formation energy, with atoms taken from or given to the bulk. That is an effective energy at 300 °C, with the chemical potentials that the bulk's single defects set at the exact composition. δD is its number per area in equilibrium, with its vibrations' entropy, times its diffusion coefficient and an atom's volume, on a terrace with no steps or thermal expansion. Neither δD nor the activation energy is given where it forms for under 0.15 eV in this slab, since a face with so cheap a defect wouldn't stay as it was cut. Rates are from classical harmonic transition-state theory, with the forms in equilibrium with each other, and are poor for barriers under about 0.15 eV. All methods use r²SCAN's vibrations of all the free atoms, in which any mode under 1.0 THz counts as that, but for a saddle's unstable one. Diffusion is that of a walk on the listed hops. A hop with no prefactor of its own takes that of r²SCAN's limiting one, and a form with no vibrations of its own takes the entropy of r²SCAN's lowest. The walk's count of parallel paths can be threefold off. The temperatures stand for a working chip, an accelerated test and the hottest step in making its wiring, at zero pressure. The current's force isn't calculated here. Lengths are in Å, volumes in Å³, charges in e and moments in μB. Bader charges are rough, and are left out where the program found their basins unstable. In r²SCAN the Co vacancy on (311) rests at 0 K as Si vacancy, Co vacancy and Si adatom, which is 0.10 eV lower, and its barrier counts from there.", "search": {"about": "The potential tried hops of near atoms of either element into an empty site, and of two in a chain where one alone fell back. The defect had to stay within about 5 Å across, with at most three further misplaced atoms or empty sites, and no deeper than 1.6 Å. It sought no saddle over 7 eV. r²SCAN screened the likely hops by single points, and refined the lowest routes by climbing-image elastic bands.", "on the potential": {"forms": 111, "elastic bands": 1224}, "in r²SCAN": {"single points": 68, "relaxations": 16, "elastic bands": 25}}, "effective formation energy of its lowest form, eV": {"r²SCAN": -0.16, "PBEsol": -0.2, "RPBE": -0.3, "spread": "0.14 eV, or 65% of their mean size"}, "supercell": [[9.3966, -6.233, 0.0], [9.3966, 6.233, 0.0], [0.0, 0.0, 24.0]], "top layers of the clean face, in r²SCAN": {"Si": {"mean Bader charge": 0.31}, "Co": {"mean Bader charge": -0.98}}, "forms, with energies over each method's lowest": [{"form": 1, "energy, eV": {"r²SCAN": 0.0, "PBEsol": 0.0, "RPBE": 0.0}, "in r²SCAN": {"parts": [{"part": "Si vacancy", "site's depth under the top": 0.0, "neighbours": {"Si": "1 at 1.89, 1 at 2.42, 1 at 2.67", "Co": "1 at 2.19"}, "neighbours in the perfect cell": {"Co": "2 at 2.22", "Si": "1 at 2.55, 2 at 2.56"}, "neighbours' mean Bader charges": {"Si": 0.23, "Co": -0.81}}, {"part": "Co vacancy", "site's depth under the top": 1.0, "neighbours": {"Si": "1 at 1.76, 1 at 2.14, 1 at 2.21, 1 at 2.28, 1 at 2.31, 1 at 2.38, 1 at 3.68"}, "neighbours in the perfect cell": {"Si": "2 at 2.22, 2 at 2.26, 3 at 2.33"}, "neighbours' mean Bader charges": {"Si": 0.22}}, {"part": "Si adatom", "height over the top": 0.71, "straight beneath": "Si, 4.5 down", "neighbours": {"Si": "1 at 2.41, 1 at 2.43, 1 at 2.44, 1 at 2.51"}, "Bader charge": -0.02}], "the parts' distances from each other": [2.22, 4.42, 3.68], "other atoms far off any site, with that distance": [["Si", 0.77]], "structure": {"elements, in order": "Si25Co10Si35Co14", "positions": [[1.8793, 0.5666, 6.5], [11.276, -1.1333, 7.3013], [13.1553, -2.8332, 8.1027], [11.276, -4.5331, 8.904], [0.0, 0.0, 9.7054], [5.638, 0.5666, 6.5], [15.0346, -1.1333, 7.3013], [7.5173, 3.3998, 8.1027], [5.638, 1.6999, 8.904], [3.7587, 0.0, 9.7054], [9.3966, 0.5666, 6.5], [9.3966, 5.0997, 7.3013], [11.276, 3.3998, 8.1027], [9.3966, 1.6999, 8.904], [7.5173, 0.0, 9.7054], [13.1553, 0.5666, 6.5], [3.7587, -1.1333, 7.3013], [5.638, -2.8332, 8.1027], [13.1553, 1.6999, 8.904], [11.276, 0.0, 9.7054], [16.914, 0.5666, 6.5], [7.5173, -1.1333, 7.3013], [9.3966, -2.8332, 8.1027], [7.5173, -4.5331, 8.904], [15.0346, 0.0, 9.7054], [3.7587, 1.1333, 7.702], [11.276, -2.2665, 9.3047], [7.5173, 1.1333, 7.702], [15.0346, -2.2665, 9.3047], [11.276, 1.1333, 7.702], [9.3966, 3.9665, 9.3047], [15.0346, 1.1333, 7.702], [3.7587, -2.2665, 9.3047], [9.3966, -5.0997, 7.702], [7.5173, -2.2665, 9.3047], [13.1605, -1.6784, 10.4689], [11.2774, -3.3891, 11.325], [3.7665, 1.1527, 12.0901], [13.1872, -0.5456, 12.8819], [11.3161, -2.2487, 13.7061], [3.7893, 2.3371, 14.4124], [0.0293, -3.2633, 15.836], [7.5147, 4.5337, 10.4958], [5.6779, 2.8525, 11.3121], [7.5146, 1.1473, 12.1321], [16.964, -0.4406, 12.9711], [15.0454, -2.1693, 13.7615], [7.5242, 2.2724, 14.4797], [5.5518, 0.5638, 15.113], [11.2847, 4.5166, 10.4831], [9.3955, 2.8084, 11.3036], [11.272, 1.119, 12.1325], [1.839, -0.5696, 12.8687], [9.4111, 4.005, 13.6615], [11.3032, 2.25, 14.4793], [9.381, 0.5434, 15.1993], [5.6363, -1.6781, 10.4727], [13.1342, 2.8415, 11.3056], [15.0373, 1.1417, 12.1057], [5.5804, -0.5471, 12.8784], [3.7465, -2.2222, 13.7742], [14.9612, 2.3129, 14.3871], [13.1522, 0.5242, 15.153], [9.3927, -1.7402, 10.5669], [7.4997, -3.3827, 11.3002], [9.4015, -5.1248, 12.0221], [9.3629, -0.6094, 12.9274], [7.4662, -2.2321, 13.7712], [11.1279, -5.1955, 14.8451], [18.2827, 1.6775, 14.3273], [1.877, 0.5595, 10.906], [13.198, -2.7949, 12.452], [5.6441, 0.589, 10.9028], [7.5247, 3.4726, 12.5427], [3.6066, 0.0594, 14.1504], [9.3904, 0.5292, 10.9309], [11.2803, 3.4209, 12.5149], [7.4502, 0.019, 14.1534], [13.1511, 0.5818, 10.9015], [5.615, -2.792, 12.4597], [11.2838, -0.0229, 14.1444], [16.92, 0.561, 10.8953], [9.3709, -2.9376, 12.6712], [15.0427, 0.0797, 14.1422]]}}}, {"form": 2, "energy, eV": {"r²SCAN": 0.1, "PBEsol": 0.1, "RPBE": 0.14}, "in r²SCAN": {"parts": [{"part": "Co vacancy", "site's depth under the top": 1.0}], "other atoms far off any site, with that distance": [["Si", 0.93]], "its vibrations' entropy over form 1's, in k": -0.6, "its share of these defects at 300 °C": 0.07}}, {"form": 3, "energy, eV": {"r²SCAN": 0.38, "PBEsol": 0.31, "RPBE": 0.38}, "in r²SCAN": {"parts": [{"part": "Si vacancy", "site's depth under the top": 0.0}, {"part": "Co vacancy", "site's depth under the top": 1.0}, {"part": "Si adatom", "height over the top": -0.04, "straight beneath": "Si, 4.6 down", "neighbours": {"Si": "1 at 2.41, 1 at 2.46, 1 at 2.53, 1 at 2.59", "Co": "1 at 2.42, 1 at 2.61"}}], "the parts' distances from each other": [2.22, 2.37, 2.79], "other atoms far off any site, with that distance": [["Si", 0.89]]}}, {"form": 4, "energy, eV": {"r²SCAN": 0.39, "PBEsol": 0.52, "RPBE": 0.43}, "in r²SCAN": {"parts": [{"part": "Si vacancy", "site's depth under the top": 0.0}, {"part": "Co vacancy", "site's depth under the top": 1.0}, {"part": "Si adatom", "height over the top": 0.65, "straight beneath": "Si, 4.5 down", "neighbours": {"Si": "2 at 2.39, 1 at 2.42"}}], "the parts' distances from each other": [2.22, 2.41, 3.88], "other atoms far off any site, with that distance": [["Si", 1.12]]}}, {"form": 5, "energy, eV": {"r²SCAN": 0.41, "PBEsol": 0.38, "RPBE": 0.43}, "in r²SCAN": {"parts": [{"part": "Si vacancy", "site's depth under the top": 0.0}, {"part": "Co vacancy", "site's depth under the top": 1.0}, {"part": "Si adatom", "height over the top": -0.07, "straight beneath": "Si, 4.5 down", "neighbours": {"Si": "2 at 2.41, 2 at 2.56", "Co": "1 at 2.44, 1 at 2.65"}}], "the parts' distances from each other": [2.22, 2.36, 2.68]}}, {"form": 6, "energy, eV": {"r²SCAN": 0.41, "PBEsol": 0.13, "RPBE": 0.26}, "in r²SCAN": {"parts": [{"part": "Si vacancy", "site's depth under the top": 0.7}, {"part": "Co vacancy", "site's depth under the top": 1.0}, {"part": "Si adatom", "height over the top": 0.0, "straight beneath": "Si, 4.6 down", "neighbours": {"Si": "1 at 2.36, 1 at 2.37, 1 at 2.60, 1 at 2.69", "Co": "1 at 2.41, 1 at 2.69"}}], "the parts' distances from each other": [2.26, 4.42, 2.66], "other atoms far off any site, with that distance": [["Si", 1.34], ["Si", 1.32], ["Co", 0.67]], "its vibrations' entropy over form 1's, in k": 1.5}}, {"form": 7, "energy, eV": {"r²SCAN": 0.42, "PBEsol": 0.33, "RPBE": 0.37}, "in r²SCAN": {"parts": [{"part": "Si vacancy", "site's depth under the top": 0.0}, {"part": "Co vacancy", "site's depth under the top": 1.0}, {"part": "Si adatom", "height over the top": 0.0, "straight beneath": "Si, 4.6 down", "neighbours": {"Si": "1 at 2.35, 1 at 2.49, 1 at 2.54, 1 at 2.64", "Co": "1 at 2.38, 1 at 2.62"}}], "the parts' distances from each other": [2.22, 2.37, 2.78], "other atoms far off any site, with that distance": [["Si", 0.92], ["Si", 0.88], ["Si", 0.6]]}}, {"form": 8, "energy, eV": {"r²SCAN": 0.43, "PBEsol": 0.51, "RPBE": 0.34}, "in r²SCAN": {"parts": [{"part": "Co vacancy", "site's depth under the top": 1.0}, {"part": "Co vacancy", "site's depth under the top": 1.0}, {"part": "Co adatom", "height over the top": -0.47, "straight beneath": "Si, 4.2 down", "neighbours": {"Si": "1 at 2.18, 1 at 2.20, 2 at 2.27, 1 at 2.30", "Co": "1 at 2.41"}}], "the parts' distances from each other": [3.76, 2.58, 2.58], "other atoms far off any site, with that distance": [["Si", 0.72], ["Si", 0.72], ["Si", 0.61], ["Si", 0.61]]}}, {"form": 9, "energy, eV": {"r²SCAN": 0.43, "PBEsol": 0.51, "RPBE": 0.36}, "in r²SCAN": {"parts": [{"part": "Co vacancy", "site's depth under the top": 1.0}, {"part": "Co vacancy", "site's depth under the top": 1.0}, {"part": "Co adatom", "height over the top": -0.45, "straight beneath": "Si, 4.2 down", "neighbours": {"Si": "1 at 2.18, 1 at 2.21, 1 at 2.23, 1 at 2.25, 1 at 2.27", "Co": "1 at 2.43"}}], "the parts' distances from each other": [3.76, 2.57, 2.59], "other atoms far off any site, with that distance": [["Si", 0.73]]}}, {"form": 10, "energy, eV": {"r²SCAN": 0.44, "PBEsol": 0.37, "RPBE": 0.41}, "in r²SCAN": {"parts": [{"part": "Si vacancy", "site's depth under the top": 0.0}, {"part": "Si on Co's site", "site's depth under the top": 1.0}], "the parts' distances from each other, from an antisite's lattice site": [2.22]}}, {"form": 11, "energy, eV": {"r²SCAN": 0.47, "PBEsol": 0.55, "RPBE": 0.43}, "in r²SCAN": {"parts": [{"part": "Co vacancy", "site's depth under the top": 1.0}, {"part": "Co vacancy", "site's depth under the top": 1.0}, {"part": "Co adatom", "height over the top": -0.43, "straight beneath": "Si, 4.2 down", "neighbours": {"Si": "1 at 2.19, 2 at 2.21, 1 at 2.24, 1 at 2.26", "Co": "1 at 2.46"}, "moment": 0.14}], "the parts' distances from each other": [3.76, 2.58, 2.58]}}, {"form": 12, "energy, eV": {"r²SCAN": 1.11, "PBEsol": 1.02, "RPBE": 0.86}, "in r²SCAN": {"parts": [{"part": "Si vacancy", "site's depth under the top": 0.0}, {"part": "Co vacancy", "site's depth under the top": 1.0}, {"part": "Si on Co's site", "site's depth under the top": 1.0}, {"part": "Co on Si's site", "site's depth under the top": 0.0}, {"part": "Si adatom", "height over the top": 0.01, "straight beneath": "Si, 4.6 down", "neighbours": {"Co": "1 at 2.27, 1 at 2.55", "Si": "1 at 2.33, 1 at 2.35, 1 at 2.58, 1 at 2.83"}}], "the parts' distances from each other, from an antisite's lattice site": [5.76, 2.22, 3.76, 4.71, 3.76, 2.22, 2.55, 2.22, 2.96, 2.41], "other atoms far off any site, with that distance": [["Si", 0.91], ["Si", 0.82], ["Si", 0.75]]}}], "hops, with energies likewise": [{"hop": 1, "from form": 2, "to form": 2, "moves": ["Si goes 1.33 Å, from Si's site to off the sites", "Si goes 1.33 Å, from off the sites to Si's site"], "saddle, eV": {"r²SCAN": 0.33, "PBEsol": 0.3, "RPBE": 0.37}}, {"hop": 2, "from form": 7, "to form": 3, "moves": ["Si goes 0.8 Å, from off the sites to Si's site", "Si goes 0.75 Å"], "saddle, eV": {"r²SCAN": 0.5, "PBEsol": 0.38, "RPBE": 0.47}}, {"hop": 3, "from form": 2, "to form": 10, "moves": ["Si goes 1.23 Å, from off the sites to Co's site"], "saddle, eV": {"r²SCAN": 0.5, "PBEsol": 0.48, "RPBE": 0.49}}, {"hop": 4, "from form": 2, "to form": 4, "moves": ["Si goes 2.08 Å, from Si's site to off the sites"], "saddle, eV": {"r²SCAN": 0.49, "PBEsol": 0.56, "RPBE": 0.51}}, {"hop": 5, "from form": 9, "to form": 11, "moves": ["Si goes 0.82 Å", "Si goes 0.67 Å"], "saddle, eV": {"r²SCAN": 0.54, "PBEsol": 0.58, "RPBE": 0.48}}, {"hop": 6, "from form": 9, "to form": 8, "moves": ["Si goes 0.94 Å", "Si goes 0.66 Å"], "saddle, eV": {"r²SCAN": 0.55, "PBEsol": 0.58, "RPBE": 0.45}}, {"hop": 7, "from form": 5, "to form": 6, "moves": ["Si goes 1.34 Å, from Si's site to off the sites", "Si goes 1.16 Å, from Si's site to off the sites"], "saddle, eV": {"r²SCAN": 0.55, "PBEsol": 0.35, "RPBE": 0.45}}, {"hop": 8, "from form": 2, "to form": 5, "moves": ["Si goes 1.7 Å"], "saddle, eV": {"r²SCAN": 0.93, "PBEsol": 0.81, "RPBE": 0.88}, "note": "To within 0.15 Å, its saddle is also that of hop 9, and they share its rate in the diffusion."}, {"hop": 9, "from form": 3, "to form": 2, "moves": ["Si goes 1.75 Å", "Si goes 1.29 Å, from off the sites to Si's site"], "saddle, eV": {"r²SCAN": 0.93, "PBEsol": 0.81, "RPBE": 0.88}, "r²SCAN Vineyard prefactor from form 1, THz": 130.0, "note": "To within 0.15 Å, its saddle is also that of hop 8, and they share its rate in the diffusion."}, {"hop": 10, "from form": 10, "to form": 4, "moves": ["Si goes 2.38 Å, from Si's site to off the sites", "Si goes 2.31 Å, from Co's site to Si's site", "Si goes 1.2 Å, from Si's site to off the sites"], "saddle, eV": {"r²SCAN": 1.03, "PBEsol": 1.08, "RPBE": 0.91}}, {"hop": 11, "from form": 3, "to form": 2, "moves": ["Si goes 2.68 Å, from off the sites to Si's site"], "saddle, eV": {"r²SCAN": 1.14, "PBEsol": 0.92, "RPBE": 1.0}}, {"hop": 12, "from form": 12, "to form": 6, "moves": ["Si goes 1.61 Å, from Si's site to off the sites", "Si goes 1.19 Å, from off the sites to Si's site", "Co goes 1.17 Å, from Si's site to Co's site"], "saddle, eV": {"r²SCAN": 1.12, "PBEsol": 0.97, "RPBE": 0.92}, "r²SCAN Vineyard prefactor from form 1, THz": 15.0}, {"hop": 13, "from form": 3, "to form": 12, "moves": ["Co goes 1.67 Å, from Co's site to Si's site", "Si goes 1.48 Å, from Si's site to off the sites", "Si goes 0.95 Å"], "saddle, eV": {"r²SCAN": 1.17, "PBEsol": 1.04, "RPBE": 0.94}, "note": "To within 0.15 Å, its saddle is also that of hop 14, and they share its rate in the diffusion."}, {"hop": 14, "from form": 7, "to form": 12, "moves": ["Co goes 1.68 Å, from Co's site to Si's site", "Si goes 1.32 Å, from Si's site to off the sites"], "saddle, eV": {"r²SCAN": 1.17, "PBEsol": 1.04, "RPBE": 0.94}, "note": "To within 0.15 Å, its saddle is also that of hop 13, and they share its rate in the diffusion."}, {"hop": 15, "from form": 3, "to form": 12, "moves": ["Co goes 2.35 Å, from Co's site to Si's site", "Si swings aside and back", "Si goes 0.65 Å"], "saddle, eV": {"r²SCAN": 1.28, "PBEsol": 1.23, "RPBE": 1.05}, "r²SCAN Vineyard prefactor from form 1, THz": 3.5, "note": "To within 0.15 Å, its saddle is also that of hop 16, and they share its rate in the diffusion."}, {"hop": 16, "from form": 12, "to form": 7, "moves": ["Co goes 2.36 Å, from Si's site to Co's site"], "saddle, eV": {"r²SCAN": 1.28, "PBEsol": 1.23, "RPBE": 1.05}, "r²SCAN Vineyard prefactor from form 1, THz": 3.6, "note": "To within 0.15 Å, its saddle is also that of hop 15, and they share its rate in the diffusion."}, {"hop": 17, "from form": 2, "to form": 8, "moves": ["Co goes 2.58 Å, from Co's site to off the sites", "Si swings aside and back"], "saddle, eV": {"r²SCAN": 1.39, "PBEsol": 1.53, "RPBE": 1.27}}], "directions": {"along [0-11]": {"the hops in one period of r²SCAN's route, each in some orientation and sense": [15, 13, 11, 9], "limiting hop": {"r²SCAN": 15, "PBEsol": 16, "RPBE": 15}, "migration barrier, eV": {"r²SCAN": 1.28, "PBEsol": 1.23, "RPBE": 1.05, "spread": "0.24 eV, or 20% of their mean size"}, "form 1 isn't on this route, whose barrier from its own lowest form is, in eV": {"r²SCAN": 1.19, "PBEsol": 1.13, "RPBE": 0.9}, "rates": {"r²SCAN unstable mode, i THz": 1.8, "r²SCAN Vineyard prefactor from form 1, in the fixed cell, THz": 3.5, "prefactor in a method with another limiting hop or lowest form, from r²SCAN's vibrations of those, as used, THz": {"PBEsol": 3.6}, "log10 of the passages over one such saddle each way, per second, over the number of defects in the lowest form": {"100 °C": {"r²SCAN": -4.8, "PBEsol": -4.1, "RPBE": -1.6, "spread": 3.2}, "300 °C": {"r²SCAN": 1.3, "PBEsol": 1.7, "RPBE": 3.3, "spread": 2.0}, "400 °C": {"r²SCAN": 3.0, "PBEsol": 3.3, "RPBE": 4.7, "spread": 1.7}}}, "log10 of the defect's own diffusion coefficient at 300 °C, in cm²/s": {"r²SCAN": -13.6, "PBEsol": -13.3, "RPBE": -11.5}, "limiting saddle, in r²SCAN": {"moving atoms": [{"element": "Co", "off the straight line": 0.27, "neighbours": {"Si": "1 at 2.16, 1 at 2.18, 1 at 2.20, 1 at 2.28"}, "Bader charge": -0.77}, {"element": "Si", "off the straight line": 0.53, "neighbours": {"Co": "1 at 2.18, 1 at 2.34", "Si": "1 at 2.41, 1 at 2.44, 1 at 2.76"}, "Bader charge": 0.35}, {"element": "Si", "off the straight line": 0.06, "neighbours": {"Si": "1 at 2.36, 1 at 2.45, 1 at 2.62", "Co": "1 at 2.37"}, "Bader charge": 0.07}], "structure": {"elements, in order": "Si25Co10Si35Co14", "positions": [[1.8793, 0.5666, 6.5], [11.276, -1.1333, 7.3013], [13.1553, -2.8332, 8.1027], [11.276, -4.5331, 8.904], [0.0, 0.0, 9.7054], [5.638, 0.5666, 6.5], [15.0346, -1.1333, 7.3013], [7.5173, 3.3998, 8.1027], [5.638, 1.6999, 8.904], [3.7587, 0.0, 9.7054], [9.3966, 0.5666, 6.5], [9.3966, 5.0997, 7.3013], [11.276, 3.3998, 8.1027], [9.3966, 1.6999, 8.904], [7.5173, 0.0, 9.7054], [13.1553, 0.5666, 6.5], [3.7587, -1.1333, 7.3013], [5.638, -2.8332, 8.1027], [13.1553, 1.6999, 8.904], [11.276, 0.0, 9.7054], [16.914, 0.5666, 6.5], [7.5173, -1.1333, 7.3013], [9.3966, -2.8332, 8.1027], [7.5173, -4.5331, 8.904], [15.0346, 0.0, 9.7054], [3.7587, 1.1333, 7.702], [11.276, -2.2665, 9.3047], [7.5173, 1.1333, 7.702], [15.0346, -2.2665, 9.3047], [11.276, 1.1333, 7.702], [9.3966, 3.9665, 9.3047], [15.0346, 1.1333, 7.702], [3.7587, -2.2665, 9.3047], [9.3966, -5.0997, 7.702], [7.5173, -2.2665, 9.3047], [13.1563, -1.7057, 10.5531], [11.2716, -3.3534, 11.3263], [3.7876, 1.165, 11.9894], [13.2166, -0.552, 12.9437], [11.2747, -2.1365, 13.6767], [3.5091, 1.7825, 14.309], [2.0323, -1.795, 15.1257], [7.5146, 4.5402, 10.4155], [5.6247, 2.8471, 11.3009], [7.5102, 1.1371, 12.1055], [16.8351, -0.6133, 12.7184], [15.0985, -2.236, 13.7535], [7.4503, 2.3035, 14.3942], [5.0816, 0.0095, 14.9369], [11.2742, 4.536, 10.5198], [9.4587, 2.8451, 11.3214], [11.2765, 1.2101, 12.1868], [1.8404, -0.2482, 13.0265], [9.1372, 4.0649, 13.8639], [10.9677, 2.2329, 14.5978], [9.2737, 0.5025, 15.1994], [5.6401, -1.693, 10.4155], [13.06, 2.8498, 11.328], [15.042, 1.1435, 12.1143], [5.6944, -0.6142, 12.7403], [4.0698, -2.1846, 13.9161], [15.1256, 2.3186, 14.4255], [13.2629, 0.4984, 15.1632], [9.3951, -1.7144, 10.5651], [7.5191, -3.38, 11.3148], [9.3727, -5.0659, 11.9818], [9.3392, -0.5701, 12.9626], [7.4393, -2.2572, 13.7627], [8.0965, -6.306, 14.9188], [19.1113, 1.6563, 14.3158], [1.8856, 0.5664, 10.9096], [13.1679, -2.8692, 12.6825], [5.6324, 0.5726, 10.8777], [7.5315, 3.4049, 12.377], [1.98, 0.4855, 15.1003], [9.4197, 0.5593, 10.9607], [11.2397, 3.6802, 12.7589], [7.3336, 0.0483, 14.1857], [13.1344, 0.5702, 10.9517], [5.5872, -2.8304, 12.3678], [11.2924, 0.0665, 14.2043], [16.9205, 0.5792, 10.8766], [9.3812, -2.8972, 12.7178], [15.2213, 0.0413, 14.1952]]}}}, "across [0-11]": "The search found no route that advances without end."}, "for reference, copper's vacancy on (111), calculated alike": {"migration barrier, eV": {"r²SCAN": 0.74, "PBEsol": 0.75, "RPBE": 0.63}, "activation energy, with its formation, eV": {"r²SCAN": 1.61, "PBEsol": 1.68, "RPBE": 1.35}}, "doubts": ["No wider cell was run, for its cost.", "In r²SCAN the Co vacancy on (311) forms for under 0.15 eV, so in equilibrium this face wouldn't stay as it was cut.", "Some of these results are doubtful; see the notes after them."], "notes_on_the_results": {"doubts": ["The potential's search left paths untried or unsettled that might be lower.", "On the potential it also had a lower form that was too wide, deep or tangled to be followed.", "Its lowest form, or one on its route, disturbs atoms half a cell apart, and so feels its own image. A larger cell could change its energies by more than in our tests. ", "In r²SCAN the Si adatom on (311) forms for under 0.15 eV, so in equilibrium this face wouldn't stay as it was cut."]}, "run_times": ["r²SCAN relaxation of the crystal, and its stresses in each functional, in the DFT code (3 atoms): 21 s on 16 vCPUs (AMD EPYC).", "r²SCAN relaxation of the clean face in the DFT code (17 atoms): 28 s on 16 vCPUs (Intel Xeon).", "r²SCAN relaxation (85 atoms): 41 s on 16 vCPUs (Intel Xeon 6975P-C).", "r²SCAN single point, with a search for lower electronic states, in the DFT code, 22 runs (84 to 85 atoms): 308 to 2,101 s each on 16 vCPUs (AMD EPYC, AMD EPYC 9755, Intel Xeon).", "PBEsol single point, with a search for lower electronic states, in the DFT code, 9 runs (84 to 85 atoms): 14 to 34 s each on one H100.", "RPBE single point, with a search for lower electronic states, in the DFT code, 9 runs (84 to 85 atoms): 13 to 17 s each on one H100.", "r²SCAN vibrations in the DFT code (85 atoms): 66 s on one H100.", "search for forms and paths on a learned potential (84 atoms): 6,818 s on 16 vCPUs (AMD EPYC).", "r²SCAN single points on proposed structures in the DFT code, 5 runs (84 atoms): 623 to 2,852 s each on 16 vCPUs (AMD EPYC, AMD EPYC 9755, Intel Xeon).", "r²SCAN single points on proposed structures in the DFT code, 7 runs (84 atoms): 27 to 111 s each on one H100.", "r²SCAN relaxation, 20 runs (84 to 85 atoms): 12 to 26 s each on one H100.", "r²SCAN climbing-image elastic band in the DFT code, 25 runs (84 atoms): 63 to 258 s each on one H100.", "PBEsol single point, with a search for lower electronic states, in the DFT code, 21 runs (84 atoms): 107 to 312 s each on 16 vCPUs (AMD EPYC, AMD EPYC 9755, Intel Xeon).", "RPBE single point, with a search for lower electronic states, in the DFT code, 21 runs (84 atoms): 114 to 421 s each on 16 vCPUs (AMD EPYC, AMD EPYC 9755, Intel Xeon).", "r²SCAN vibrations, for some of the atoms, in the DFT code, 28 runs (84 atoms): 152 to 181 s each on one H100.", "search for forms and paths on a learned potential (84 atoms): 4,723 s on 32 vCPUs (AMD EPYC).", "r²SCAN single point, with a search for lower electronic states, in the DFT code, 8 runs (84 atoms): 24 to 35 s each on one H100."]}